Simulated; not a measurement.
{"step": "Al(Me-amd)Cl* → AlCl* + Me-amd*", "abbreviations": {"Me-amd": "N,N'-dimethylacetamidinate, C4H9N2"}, "face": "RhAl(110)", "about": "Part of a network of reactions for the thermal atomic layer deposition of RhAl on itself. The slab was cut from the crystal at rev-vdW-DF2's lattice (a = 2.990 Å), and is 6.4 Å thick, with its lowest 50% of atoms held and Al and Rh outermost. In rev-vdW-DF2 it had the lowest surface energy of 8 endings of 5 low-index faces that aren't polar, each in its smallest cell, at chemical potentials midway between those of the film's equilibria with its two neighbouring solids. In rev-vdW-DF2's tests of this slab with Cl, CO and an adatom, a finer k-mesh than the energies' moved an energy of adsorption by up to 0.04 eV (2.3%), a wider cell (where the site was the same) by 0.009 eV (0.5%), and more held layers by 0.06 eV (3.7%), where the percentages are of those energies' mean size.", "method": "Plane-wave PAW DFT in our DFT code. rev-vdW-DF2 made the structures and vibrations, from starts that learned potentials proposed, and r²SCAN+rVV10, optB88-vdW and RPBE are single points on those structures. optB88-vdW is close kin to rev-vdW-DF2, so their agreement shows little, and RPBE has no dispersion, so it binds large fragments too weakly. A star marks what is adsorbed. Each fragment is alone in its cell on a clean face, where a film that grows is crowded and rough. Energies are electronic, with no zero-point energy unless they say so. The slab is Al32Rh32, with its lowest 32 atoms held, in a cell of 1.01 nm² by 25 Å, with a dipole correction. Its k-mesh is 2×2 shifted for structures and 3×3 for energies, which are extrapolated from a Gaussian smearing of 0.2 eV. Each energy had a search for lower electronic states. rev-vdW-DF2's also tested for a magnet, and the other methods have spin only where it found one. Wavenumbers are with the slab held still, so by the reduced mass the stretch of a bond to one of its atoms is too low, by up to about half where that atom is much the lighter. Reactants and products are each at their lowest found, and apart, from runs that aren't among those timed here. Atoms count as bonded within 1.22 times the sum of their covalent radii plus 0.1 Å, and hollows of different stacking aren't told apart.", "search": "The learned potential PET-MAD began 32 scans, and refined the lowest, which it also tried at 24 other places. Another learned potential climbed from 32 copies of the lowest tops. DFT tried 2 of the lowest paths, and a lower one may exist. Moves between sites and conformers are taken to be faster than the step. One calculator jumped between all these structures, which is the likely cause of any warning on its trajectory's energy.", "known_errors": ["Against 15 barriers of small molecules on Ru, Rh, Ir and NiAl, derived from measurements (three are those of functionals that match molecular beams, one of them RPBE), the mean absolute error was 0.41 eV (46% of the mean size) in rev-vdW-DF2, 0.50 (55%) in r²SCAN+rVV10, 0.35 (39%) in optB88-vdW and 0.16 (18%) in RPBE. On average rev-vdW-DF2 put the 7 from the gas 0.56 eV (77%) too low, the 5 splittings on the surface 0.29 eV (31%) too low and the 3 recombinations 0.28 eV (22%) too high. In rev-vdW-DF2, 29 differences between them of over 0.2 eV (0.87 on average) were 58% off, and 86% had the right sign. So rev-vdW-DF2 missed our pass mark (0.2 eV and 25%, with differences under 50% off and 85% right in sign). RPBE met it. Trends between faces are barely tested. No measured case had a halogen, a precursor or a large ligand, or was on Mo or a silicide.", "In all 26 whole reactions that were checked against tabulated enthalpies (of metal halides, carbonyls and RuO₄), all four methods put the way from the gaseous precursor to the film too far uphill, by a mean 1.6 to 1.9 eV a molecule (47% to 57% of the mean size). Their spread doesn't show this error, and how it's shared among the steps is unknown.", "A random 162 steps were searched again on PET-MAD alone, about three times as hard and from another seed. In rev-vdW-DF2 its top was over 0.1 eV lower (about 14% of a typical barrier) in 24, and that much higher in 11. Only 10 of the lower ones were converged saddles that lead to the products, and those were at most 0.5 eV lower.", "As a test of the program alone, VASP made r²SCAN+rVV10 single points on the same structures for 1099 steps of smaller fragments without spin. Its barriers differed from our DFT code's by a mean 0.004 eV (0.6% of their mean size), and by at most 0.03."], "outcome": "The top is a saddle that was converged on DFT's forces, with a negative curvature along its mode. DFT relaxations from its two sides gave the structures before and after it. Those could stop at 0.05 eV/Å, so either may be a shelf and no true minimum.", "top_above_the_reactants_eV": {"rev-vdW-DF2": 0.33, "r²SCAN+rVV10": 0.31, "optB88-vdW": 0.37, "RPBE": 0.56, "range": "0.25 eV, 64% of their mean size (0.06 eV without RPBE)"}, "reaction_energy_eV": {"rev-vdW-DF2": 0.24, "r²SCAN+rVV10": 0.19, "optB88-vdW": 0.35, "RPBE": 0.31, "range": "0.16 eV, 59% of their mean size (0.16 eV without RPBE)", "signs": "agree"}, "rates": {"about": "By transition-state theory, at kT/h over the highest in free energy of the top and the two sides, with no tunnelling, diffusion or count of equivalent paths. Where two fragments meet, a constant is per site, and is to be multiplied by both coverages. The adsorbate's atoms vibrate harmonically on a rigid slab, with imaginary modes and those under 50 cm⁻¹ raised to that, which understates the entropy of what is loosely bound.", "°C": [200, 300, 400], "forward": {"rev-vdW-DF2_zero_point_change_to_the_top_eV": -0.01, "rev-vdW-DF2_prefactor_over_the_top_at_300_°C_per_s": "5.0e+11", "log10_rate_constant_per_s": {"rev-vdW-DF2": [8.2, 8.8, 9.3], "r²SCAN+rVV10": [8.5, 9.0, 9.4], "optB88-vdW": [7.8, 8.5, 8.9], "RPBE": [5.8, 6.8, 7.6], "range": [2.7, 2.2, 1.8], "range_without_RPBE": [0.7, 0.5, 0.5]}}, "backward": {"rev-vdW-DF2_zero_point_change_to_the_top_eV": 0.0, "rev-vdW-DF2_prefactor_over_the_top_at_300_°C_per_s": "8.8e+11", "log10_rate_constant_per_s": {"rev-vdW-DF2": [11.0, 11.1, 11.3], "r²SCAN+rVV10": [10.6, 10.9, 11.0], "optB88-vdW": [11.6, 11.7, 11.7], "RPBE": [9.2, 9.7, 10.1], "range": [2.4, 2.0, 1.6], "range_without_RPBE": [1.0, 0.8, 0.7]}}}, "in_rev-vdW-DF2": {"apart": {"Al(Me-amd)Cl*": "Al to 1 Al and 1 Rh; N to 1 Al", "AlCl*": "Al to 2 Al and 2 Rh", "Me-amd*": "N to 1 Al; N to 1 Rh"}, "along_the_path": {"before": {"eV_against_the_top_on_the_structures_mesh": -0.22, "parting_Al1–N12_Å": 2.05, "bonded": "Al to 2 Al and 2 Rh; N to 1 Al (×2)"}, "top": {"eV_against_the_top_on_the_structures_mesh": 0.0, "parting_Al1–N12_Å": 2.77, "bonded": "Al to 2 Al and 2 Rh; N to 1 Al (×2)"}, "after": {"eV_against_the_top_on_the_structures_mesh": -0.11, "parting_Al1–N12_Å": 3.41, "bonded": "Al to 2 Al and 2 Rh; N to 1 Al; N to 1 Al and 1 Rh"}}, "at_the_top": {"bonds_to_the_slab_Å": {"Al1–Rh(s)": [2.43, 2.43], "Al1–Al(s)": [2.77, 2.88], "N6–Al(s)": [1.97], "N12–Al(s)": [2.04]}, "own_bonds_Å": {"C2–N6": 1.47, "N6–C7": 1.33, "C7–C8": 1.5, "C7–N12": 1.36, "N12–C13": 1.47, "Al1–Cl17": 2.14}, "bader_charge_e": 0.04, "bader_charges_e": {"Al1": 1.74, "C2": 0.31, "N6": -1.35, "C7": 0.99, "C8": 0.01, "N12": -1.33, "C13": 0.3, "Cl17": -0.82}, "work_function_eV": {"clean": 5.05, "with_it": 4.21}, "d_band_centre_of_the_bonded_atoms_when_clean_eV": -1.61, "largest_move_of_a_slab_atom_Å": 0.25, "wavenumbers_cm-1": "70i 52 53 80 88 100 124 147 178 185 199 212 224 240 267 303 363 427 516 526 558 609 811 945 1001 1018 1076 1087 1097 1127 1135 1326 1356 1374 1398 1410 1415 1430 1435 1446 1458 1505 2865 2904 2939 2959 2962 2981 2995 3008 3085", "structure_Å": "Al1 0.00 0.00 1.81; C2 3.76 2.05 3.01; H3 3.11 2.16 3.90; H4 3.64 2.96 2.41; H5 4.81 1.99 3.33; N6 3.37 0.90 2.19; C7 3.07 -0.25 2.77; C8 3.39 -0.49 4.22; H9 2.47 -0.68 4.80; H10 4.02 -1.39 4.32; H11 3.93 0.34 4.67; N12 2.46 -1.24 2.06; C13 2.32 -2.53 2.76; H14 3.29 -2.95 3.06; H15 1.67 -2.46 3.64; H16 1.86 -3.26 2.07; Cl17 -0.17 0.21 3.93; Al(s) -1.82 1.24 -0.06; Al(s) 1.81 -1.25 0.13; Rh(s) -0.85 -1.23 -0.11; Rh(s) 0.78 1.19 -0.16; Al(s) 3.37 1.21 0.25"}}, "run_times": ["a search for a fragment's poses with the learned potential PET-MAD (81 atoms): 586 s on 16 vCPUs (AMD EPYC).", "a search for a step's saddles with the learned potential PET-MAD (81 atoms): 1,110 s on 16 vCPUs (AMD EPYC).", "rev-vdW-DF2 search for a saddle and its ends in our DFT code, with the learned potential PET-MAD choosing the steps (81 atoms): 391 s on 16 vCPUs (AMD EPYC).", "rev-vdW-DF2 relaxation of a slab in our DFT code (64 atoms): 21 s on 16 vCPUs (AMD EPYC).", "rev-vdW-DF2 single point on a slab in our DFT code, with a search for lower electronic states, 3 runs (64 to 81 atoms): 12 to 500 s each on 16 vCPUs (AMD EPYC, Intel Xeon).", "r²SCAN+rVV10 single point on a slab in our DFT code, with a search for lower electronic states, 2 runs (64 to 81 atoms): 72 to 434 s each on 16 vCPUs (AMD EPYC, Intel Xeon).", "optB88-vdW single point on a slab in our DFT code, with a search for lower electronic states, 2 runs (64 to 81 atoms): 21 to 33 s each on 16 vCPUs (AMD EPYC).", "RPBE single point on a slab in our DFT code, with a search for lower electronic states, 2 runs (64 to 81 atoms): 18 to 40 s each on 16 vCPUs (AMD EPYC, Intel Xeon).", "searches for saddles and their ends with a learned potential, and not DFT (81 atoms): 21 s on one shared H100.", "rev-vdW-DF2 force constants of an adsorbate by finite differences in our DFT code, 3 runs (81 atoms): 457 to 1,409 s each on 16 vCPUs (Intel Xeon)."]}